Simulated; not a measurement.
{"material": "GaN with Mg on 25% of the cation sites and W on 8.33% of the cation sites, stress-free", "series": ["GaN with 3n Mg on cation sites and n W on cation sites, in a cell of 48 formula units, stress-free: the number n changes"], "method": "Plane-wave PAW DFT in our DFT code, with static nuclei, in a neutral periodic cell of 48 formula units, Ga32Mg12W4N48. Structures were searched with the learned potential PET-MAD, which also proposed the steps, and relaxed on r²SCAN+rVV10's forces at the k-point (¼, ¼, ¼). Values in r²SCAN, PBEsol and LDA are each relaxed again in that functional, on its own lattice, and HSE06's are single points on the r²SCAN+rVV10 structures. Energies, gaps and charges are taken on four k-points that include Γ, after a search for lower electronic states, which also tries spin in the main method, and in the others if the gap is narrow. A gap is between the last filled and the first empty level there, a defect's included. The smooth cutoff is centred at 570 eV, or 510 eV in HSE06. The cell's size and c/a are free, and it keeps its hexagonal or cubic shape. The cations are in one fixed quasi-random arrangement. Coordinations are Hoppe's effective ones, with their weighted bond lengths. The layered structure is the wurtzite's own cell, relaxed with each column's mean buckling held at zero, so it needn't be a minimum. Rock salt and zinc blende have a quasi-random arrangement of their own. Two cells' levels are lined up by the mean electrostatic potential at their N atoms. There is no vibrational, surface or interface energy.", "known_errors": ["The checks against measurements give mean differences, for r²SCAN+rVV10 unless another method is named. Our marks were set beforehand. A value's is in brackets, and changes between compositions or stresses have to be within 50% of their size, with 80% going the right way.", "The lattice constant a, against AlScN and GaScN films: 0.8% off on 13 values (mark 1%); the changes are 31% off; 9 of 9 go the right way. This met our marks.", "The ratio c/a, against AlScN, AlBN, GaScN and ZnMgO films: 0.9% off on 20 values (mark 1.5%); the changes are 33% off; 12 of 12 go the right way. This met our marks.", "The HSE06 gap, against AlScN, AlBN, AlYN and ZnMgO films: 12% off on 13 values (mark 10%); the changes are 39% off; 7 of 8 go the right way. This missed our marks.", "The dopant's share past which rock salt is lower than wurtzite, against where it first appears in films: 33% off on 4 values (mark 25%). This missed our marks. It's 49% against 35 to 40% in AlScN, 37% against 58% in ZnMgO, and 19% against 30% in AlCrN.", "Other dopants weren't checked, nor the effects of vacancies or strain.", "VASP's r²SCAN+rVV10 differs by 1% on 7 energies (of 339 meV per formula unit on average).", "In undoped crystals, on 33 energies (of 350 meV per formula unit on average), the differences from the RPA are 3% for r²SCAN+rVV10, 5% for r²SCAN, 9% for PBEsol, 6% for LDA and 4% for HSE06.", "A doped cell's stress-free phases are searched twice, the second time harder. So a lower form may remain.", "Another quasi-random arrangement of the dopants changed 36 energies between phases by 5% on average, and 27 meV per formula unit at most."], "energy_over_the_wurtzite_phase_meV_per_formula_unit": {"layered hexagonal (held flat)": {"r²SCAN+rVV10": 257.8, "r²SCAN": 268.5, "PBEsol": 239.5, "LDA": 241.9, "HSE06": 267.9, "methods_agree_on_the_sign": "yes"}, "rock salt": {"r²SCAN+rVV10": 391.0, "r²SCAN": 444.4, "PBEsol": 365.6, "LDA": 359.8, "HSE06": 448.8, "methods_agree_on_the_sign": "yes"}, "zinc blende": {"r²SCAN+rVV10": -22.0, "r²SCAN": -21.3, "PBEsol": -22.5, "LDA": -24.8, "HSE06": -18.4, "methods_agree_on_the_sign": "yes"}}, "lowest_of_these": {"r²SCAN+rVV10": "zinc blende", "r²SCAN": "zinc blende", "PBEsol": "zinc blende", "LDA": "zinc blende", "HSE06": "zinc blende"}, "changes": {"from": "GaN, stress-free", "the layered hexagonal (held flat) phase's energy over the wurtzite phase's, in meV per formula unit": {"r²SCAN+rVV10": -232.4, "r²SCAN": -226.9, "PBEsol": -228.6, "LDA": -245.1, "HSE06": -221.8, "methods_agree_on_the_sign": "yes"}, "the rock salt phase's energy over the wurtzite phase's, in meV per formula unit": {"r²SCAN+rVV10": -500.3, "r²SCAN": -502.7, "PBEsol": -494.9, "LDA": -520.8, "HSE06": -506.3, "methods_agree_on_the_sign": "yes"}, "the zinc blende phase's energy over the wurtzite phase's, in meV per formula unit": {"r²SCAN+rVV10": -35.7, "r²SCAN": -35.3, "PBEsol": -34.1, "LDA": -35.6, "HSE06": -37.3, "methods_agree_on_the_sign": "yes"}, "the wurtzite phase's gap, in eV": {"r²SCAN+rVV10": -1.56, "r²SCAN": -1.51, "PBEsol": -1.28, "LDA": -1.61, "HSE06": -1.71, "methods_agree_on_the_sign": "yes"}, "the wurtzite phase's last filled and first empty levels, in eV": {"HSE06": [0.78, -0.94]}}, "phases": {"wurtzite": {"search": "PET-MAD relaxed 51 starts, of which 51 kept this phase, and r²SCAN+rVV10 refined 2.", "r²SCAN+rVV10": {"a_A": 3.251, "c_A": 5.213, "c_over_a": 1.604, "mean_u": 0.3794, "least_and_most_buckling_of_a_column_A": [0.47, 0.73], "volume_per_cation_site_A3": 23.86, "by_element": {"Ga": {"coordination": 3.8, "bond_A": 1.942, "bader_charge_e": 1.65}, "W": {"coordination": 3.9, "bond_A": 1.871, "bader_charge_e": 2.47}, "Mg": {"coordination": 3.8, "bond_A": 2.052, "bader_charge_e": 1.7}, "N": {"coordination": 3.7, "bond_A": 1.958, "bader_charge_e": -1.73}}}, "r²SCAN": {"a_A": 3.259, "c_A": 5.227}, "PBEsol": {"a_A": 3.257, "c_A": 5.226}, "LDA": {"a_A": 3.226, "c_A": 5.177}, "gap_eV": {"r²SCAN+rVV10": 0.81, "r²SCAN": 0.85, "PBEsol": 0.61, "LDA": 0.52, "HSE06": 1.55}}, "layered hexagonal (held flat)": {"r²SCAN+rVV10": {"a_A": 3.401, "c_A": 4.558, "c_over_a": 1.34, "mean_u": 0.5, "least_and_most_buckling_of_a_column_A": [0.0, 0.0], "volume_per_cation_site_A3": 22.83, "by_element": {"Ga": {"coordination": 3.8, "bond_A": 1.965, "bader_charge_e": 1.68}, "W": {"coordination": 4.2, "bond_A": 1.923, "bader_charge_e": 2.51}, "Mg": {"coordination": 4.4, "bond_A": 2.102, "bader_charge_e": 1.71}, "N": {"coordination": 3.8, "bond_A": 1.985, "bader_charge_e": -1.76}}}, "r²SCAN": {"a_A": 3.405, "c_A": 4.584}, "PBEsol": {"a_A": 3.408, "c_A": 4.572}, "LDA": {"a_A": 3.376, "c_A": 4.525}, "gap_eV": {"r²SCAN+rVV10": 0.32, "r²SCAN": 0.34, "PBEsol": 0.19, "LDA": 0.12, "HSE06": 0.94}, "last_filled_and_first_empty_levels'_shifts_from_the_wurtzite_phase_eV": {"HSE06": [0.18, -0.43]}}, "rock salt": {"search": "PET-MAD relaxed 51 starts, of which 51 kept this phase, and r²SCAN+rVV10 refined 2.", "r²SCAN+rVV10": {"a_A": 4.262, "volume_per_cation_site_A3": 19.36, "by_element": {"Ga": {"coordination": 5.7, "bond_A": 2.104, "bader_charge_e": 1.73}, "Mg": {"coordination": 5.9, "bond_A": 2.185, "bader_charge_e": 1.72}, "W": {"coordination": 4.9, "bond_A": 1.985, "bader_charge_e": 2.61}, "N": {"coordination": 5.6, "bond_A": 2.111, "bader_charge_e": -1.8}}}, "r²SCAN": {"a_A": 4.274}, "PBEsol": {"a_A": 4.274}, "LDA": {"a_A": 4.232}, "gap_eV": {"r²SCAN+rVV10": 1.75, "r²SCAN": 1.79, "PBEsol": 1.49, "LDA": 1.44, "HSE06": 2.45}, "last_filled_and_first_empty_levels'_shifts_from_the_wurtzite_phase_eV": {"HSE06": [-0.64, 0.26]}}, "zinc blende": {"search": "PET-MAD relaxed 51 starts, of which 51 kept this phase, and r²SCAN+rVV10 refined 2.", "r²SCAN+rVV10": {"a_A": 4.567, "volume_per_cation_site_A3": 23.81, "by_element": {"Ga": {"coordination": 3.8, "bond_A": 1.947, "bader_charge_e": 1.63}, "Mg": {"coordination": 3.8, "bond_A": 2.047, "bader_charge_e": 1.69}, "W": {"coordination": 4.0, "bond_A": 1.871, "bader_charge_e": 2.47}, "N": {"coordination": 3.8, "bond_A": 1.961, "bader_charge_e": -1.72}}}, "r²SCAN": {"a_A": 4.577}, "PBEsol": {"a_A": 4.576}, "LDA": {"a_A": 4.533}, "gap_eV": {"r²SCAN+rVV10": 1.35, "r²SCAN": 1.37, "PBEsol": 1.07, "LDA": 1.01, "HSE06": 2.16}, "last_filled_and_first_empty_levels'_shifts_from_the_wurtzite_phase_eV": {"HSE06": [-0.42, 0.2]}}}, "r²SCAN+rVV10_structure_of_the_wurtzite_phase": {"cell_A": [[9.753, 0.0, 0.0], [0.0, 11.262, 0.0], [0.0, 0.0, 10.427]], "fractional_positions": {"Ga": "0.0068 0.0029 0.0045; 0.1591 0.2515 0.9977; 0.9901 0.1610 0.2535; 0.0001 0.9986 0.4985; 0.1632 0.2436 0.4939; 0.9917 0.1620 0.7535; 0.1598 0.4195 0.7576; 0.0019 0.6832 0.2561; 0.1653 0.9159 0.2558; 0.9899 0.5041 0.5013; 0.0027 0.6720 0.7566; 0.1466 0.9069 0.7575; 0.3393 0.1607 0.2573; 0.5085 0.4134 0.2521; 0.5053 0.2501 0.4797; 0.3241 0.5084 0.9973; 0.4996 0.7352 0.0062; 0.4917 0.9109 0.2542; 0.5025 0.7481 0.4985; 0.5105 0.9131 0.7449; 0.8359 0.2537 0.0056; 0.6688 0.1706 0.2513; 0.6689 0.9958 0.4945; 0.8329 0.2529 0.4997; 0.6805 0.1601 0.7472; 0.8382 0.4158 0.7549; 0.6737 0.5069 0.0030; 0.8435 0.9094 0.2539; 0.6698 0.5038 0.4908; 0.8330 0.7467 0.4981; 0.6675 0.6781 0.7534; 0.8345 0.9141 0.7407", "W": "0.1660 0.4123 0.2503; 0.3316 0.1662 0.7465; 0.5021 0.4160 0.7481; 0.6698 0.0004 0.9994", "Mg": "0.9974 0.5026 0.9948; 0.1616 0.7500 0.0008; 0.1669 0.7529 0.4951; 0.3298 0.9914 0.0038; 0.4997 0.2527 0.0049; 0.3338 0.9957 0.4904; 0.3343 0.6762 0.2550; 0.3390 0.5039 0.4926; 0.3313 0.6761 0.7441; 0.8283 0.4186 0.2517; 0.8370 0.7455 0.0017; 0.6653 0.6703 0.2510", "N": "0.9986 0.0033 0.1890; 0.1640 0.2489 0.1895; 0.9959 0.1689 0.4410; 0.1579 0.4110 0.4312; 0.9947 0.0039 0.6887; 0.1666 0.2442 0.6897; 0.9973 0.1700 0.9397; 0.1734 0.4101 0.9396; 0.0187 0.4958 0.1967; 0.1616 0.7568 0.1969; 0.9916 0.6603 0.4396; 0.1569 0.9268 0.4379; 0.0013 0.4961 0.6893; 0.1570 0.7557 0.6903; 0.9977 0.6639 0.9329; 0.1572 0.9252 0.9353; 0.3330 0.0033 0.1982; 0.4993 0.2464 0.1983; 0.3341 0.1759 0.4458; 0.5111 0.4127 0.4406; 0.3407 0.0100 0.7020; 0.5032 0.2464 0.6969; 0.3255 0.1702 0.9216; 0.4970 0.4212 0.9235; 0.3277 0.4833 0.1902; 0.5014 0.7606 0.1826; 0.3428 0.6705 0.4481; 0.5113 0.9151 0.4374; 0.3397 0.4808 0.6956; 0.5090 0.7572 0.6883; 0.3387 0.6631 0.9416; 0.5177 0.9205 0.9358; 0.6702 0.0026 0.1796; 0.8329 0.2441 0.1887; 0.6706 0.1638 0.4401; 0.8317 0.4150 0.4498; 0.6695 0.0021 0.6860; 0.8338 0.2510 0.6906; 0.6708 0.1592 0.9370; 0.8225 0.4098 0.9379; 0.6563 0.4968 0.1822; 0.8384 0.7540 0.1945; 0.6691 0.6655 0.4498; 0.8344 0.9176 0.4406; 0.6605 0.4978 0.6941; 0.8334 0.7510 0.6890; 0.6620 0.6634 0.9353; 0.8281 0.9309 0.9357"}}, "run_times": ["one phase's search with PET-MAD, and its r²SCAN+rVV10 relaxations in our DFT code, 6 runs (96 atoms): 138 to 277 s each on 8 vCPUs (AMD EPYC, AMD EPYC 9755, Intel Xeon).", "one route's r²SCAN+rVV10 relaxations and elastic bands in our DFT code, with starts and steps from PET-MAD (96 atoms): 960 s on 8 vCPUs (AMD EPYC 9755).", "r²SCAN+rVV10 single points in our DFT code, with a search for lower electronic states and Bader charges (96 atoms): 1,490 s on 8 vCPUs (AMD EPYC 9755).", "the phases, bands and saddle relaxed again in r²SCAN, in our DFT code, with steps from PET-MAD (96 atoms): 708 s on 8 vCPUs (AMD EPYC 9755).", "r²SCAN single points in our DFT code, with a search for lower electronic states (96 atoms): 1,550 s on 8 vCPUs (AMD EPYC 9755).", "the phases, bands and saddle relaxed again in PBEsol, in our DFT code, with steps from PET-MAD (96 atoms): 524 s on 8 vCPUs (AMD EPYC 9755).", "PBEsol single points in our DFT code, with a search for lower electronic states (96 atoms): 886 s on 8 vCPUs (AMD EPYC 9755).", "the phases, bands and saddle relaxed again in LDA, in our DFT code, with steps from PET-MAD (96 atoms): 626 s on 8 vCPUs (AMD EPYC 9755).", "LDA single points in our DFT code, with a search for lower electronic states (96 atoms): 679 s on 8 vCPUs (AMD EPYC 9755).", "HSE06 single points in our DFT code, with a search for lower electronic states (96 atoms): 150 s on one H100."]}